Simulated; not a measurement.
{"series": "Mn through openings in monolayer 1T-HfS₂", "what_changes": "the opening", "about": "These values are gathered from the members' own records, and the series may have further members that aren't given here. A pair of members is compared in the methods that have both. The methods disagree on it if two put it in opposite orders, each by more than any stated margin, and it's otherwise too close to tell if one is within that margin. Signs are counted likewise. A percentage is null where the mean size is within the margin. Agreement between methods doesn't show that they're right.", "quantities": [{"quantity": "the barrier for one neutral atom to pass through, from where it lands on the upper face (0 where it falls into the opening; a low one can hide a deep trap, as it leaves out the energy to get away), in eV", "methods_and_checks": ["Plane-wave PAW DFT in our DFT code, on a neutral, free-standing sheet. r²SCAN+rVV10 (in TaS₂ and NbS₂, rev-vdW-DF2) relaxed the minima and paths, which the learned potential PET-MAD-S 1.6 proposed, and the other functionals are single points at its structures. The barriers are unchecked, as we found no measured one for a metal's passage through a known opening. Against related measurements, mostly on supported sheets or bulk crystals, r²SCAN+rVV10 missed two of our marks. Taking a top under the free atom's energy plus 0.3 eV as passable, it gave 4 of 5 reported outcomes (3 of them inferred with DFT's help), but not the only one that was blocked, Au at bilayer silica. For K on graphene it gave a binding 46% (0.46 eV) stronger, and a height just over 7% lower, than those on graphite, against marks of 25% and 7%. It met our marks on 6 bond lengths in graphene's holes (1.2% off on average; 4 are EXAFS fits of N-doped carbon powders) and on adatoms' sites and magnetism (5 of 6 right, but not Co's site). The search can miss a lower path or minimum. A second one, with other random starts and twice the effort, moved 5 of 58 random cases' barriers by over 0.1 eV: one down by 0.4 eV (53%), and four up by 8 to 14%. Another learned potential led DFT to a barrier over 0.1 eV lower in 2 of 27 (by 4 to 5%), and to such a deeper minimum in 1 of 28 (by 7% of its binding). Cells about twice as large moved 10 barriers by 0.05 eV on average (1.5% of their mean, but 45% of the smallest), and their binding energies by up to 7%, though the cases that depend most on the k-mesh weren't among them. In 4 cases VASP, on the same structures, differed by up to 0.02 eV in the barrier (at most 8%) and up to 0.13 eV in the binding energy (29% of that one)."], "members": [{"member": "no defect", "note": "The finer k-mesh moved r²SCAN+rVV10's binding energy from 2.63 to 2.32 eV, so it probably depends on the cell's size too.", "r²SCAN+rVV10": 3.03, "HSE06+rVV10": 3.17, "rev-vdW-DF2": 2.7, "RPBE": 2.75}, {"member": "one S vacancy in the upper face", "r²SCAN+rVV10": 2.17, "HSE06+rVV10": 2.4, "rev-vdW-DF2": 1.73, "RPBE": 2.1}, {"member": "two S vacancies, one in each face and as close as they can be", "r²SCAN+rVV10": 1.77, "HSE06+rVV10": 1.82, "rev-vdW-DF2": 1.55, "RPBE": 1.77}], "agreement": {"margin": 0.1, "all methods": {"on_each_member's_sign": {"agree": 3, "disagree": 0}, "on_each_pair's_order": {"agree": 3, "disagree": 0}}, "HSE06+rVV10 against r²SCAN+rVV10": {"on_each_member's_sign": {"agree": 3, "disagree": 0}, "on_each_pair's_order": {"agree": 3, "disagree": 0}, "mean_difference": 0.14, "mean_absolute_difference_as_percent_of_the_mean_size": 6.0, "mean_absolute_difference_in_changes_between_members_as_percent_of_their_mean_size": 14.3}, "rev-vdW-DF2 against r²SCAN+rVV10": {"on_each_member's_sign": {"agree": 3, "disagree": 0}, "on_each_pair's_order": {"agree": 3, "disagree": 0}, "mean_difference": -0.33, "mean_absolute_difference_as_percent_of_the_mean_size": 14.2, "mean_absolute_difference_in_changes_between_members_as_percent_of_their_mean_size": 17.5}, "RPBE against r²SCAN+rVV10": {"on_each_member's_sign": {"agree": 3, "disagree": 0}, "on_each_pair's_order": {"agree": 3, "disagree": 0}, "mean_difference": -0.117, "mean_absolute_difference_as_percent_of_the_mean_size": 5.0, "mean_absolute_difference_in_changes_between_members_as_percent_of_their_mean_size": 22.2}}}, {"quantity": "the atom's binding energy in the deepest minimum that was found at the opening with the sheet's atoms in their places, from the free atom (positive where it binds), in eV", "methods_and_checks": ["Plane-wave PAW DFT in our DFT code, on a neutral, free-standing sheet. r²SCAN+rVV10 (in TaS₂ and NbS₂, rev-vdW-DF2) relaxed the minima and paths, which the learned potential PET-MAD-S 1.6 proposed, and the other functionals are single points at its structures. The barriers are unchecked, as we found no measured one for a metal's passage through a known opening. Against related measurements, mostly on supported sheets or bulk crystals, r²SCAN+rVV10 missed two of our marks. Taking a top under the free atom's energy plus 0.3 eV as passable, it gave 4 of 5 reported outcomes (3 of them inferred with DFT's help), but not the only one that was blocked, Au at bilayer silica. For K on graphene it gave a binding 46% (0.46 eV) stronger, and a height just over 7% lower, than those on graphite, against marks of 25% and 7%. It met our marks on 6 bond lengths in graphene's holes (1.2% off on average; 4 are EXAFS fits of N-doped carbon powders) and on adatoms' sites and magnetism (5 of 6 right, but not Co's site). The search can miss a lower path or minimum. A second one, with other random starts and twice the effort, moved 5 of 58 random cases' barriers by over 0.1 eV: one down by 0.4 eV (53%), and four up by 8 to 14%. Another learned potential led DFT to a barrier over 0.1 eV lower in 2 of 27 (by 4 to 5%), and to such a deeper minimum in 1 of 28 (by 7% of its binding). Cells about twice as large moved 10 barriers by 0.05 eV on average (1.5% of their mean, but 45% of the smallest), and their binding energies by up to 7%, though the cases that depend most on the k-mesh weren't among them. In 4 cases VASP, on the same structures, differed by up to 0.02 eV in the barrier (at most 8%) and up to 0.13 eV in the binding energy (29% of that one)."], "members": [{"member": "no defect", "note": "The finer k-mesh moved r²SCAN+rVV10's binding energy from 2.63 to 2.32 eV, so it probably depends on the cell's size too.", "r²SCAN+rVV10": 2.32, "HSE06+rVV10": 1.83, "rev-vdW-DF2": 2.56, "RPBE": 2.03}, {"member": "one S vacancy in the upper face", "r²SCAN+rVV10": 2.77, "HSE06+rVV10": 2.13, "rev-vdW-DF2": 3.04, "RPBE": 2.47}, {"member": "two S vacancies, one in each face and as close as they can be", "r²SCAN+rVV10": 2.94, "HSE06+rVV10": 2.44, "rev-vdW-DF2": 3.01, "RPBE": 2.47}], "agreement": {"margin": 0.1, "all methods": {"on_each_member's_sign": {"agree": 3, "disagree": 0}, "on_each_pair's_order": {"agree": 2, "disagree": 0, "too_close_to_tell": 1}}, "HSE06+rVV10 against r²SCAN+rVV10": {"on_each_member's_sign": {"agree": 3, "disagree": 0}, "on_each_pair's_order": {"agree": 3, "disagree": 0}, "mean_difference": -0.543, "mean_absolute_difference_as_percent_of_the_mean_size": 20.3, "mean_absolute_difference_in_changes_between_members_as_percent_of_their_mean_size": 24.2}, "rev-vdW-DF2 against r²SCAN+rVV10": {"on_each_member's_sign": {"agree": 3, "disagree": 0}, "on_each_pair's_order": {"agree": 2, "disagree": 0, "too_close_to_tell": 1}, "mean_difference": 0.193, "mean_absolute_difference_as_percent_of_the_mean_size": 7.2, "mean_absolute_difference_in_changes_between_members_as_percent_of_their_mean_size": 32.3}, "RPBE against r²SCAN+rVV10": {"on_each_member's_sign": {"agree": 3, "disagree": 0}, "on_each_pair's_order": {"agree": 2, "disagree": 0, "too_close_to_tell": 1}, "mean_difference": -0.353, "mean_absolute_difference_as_percent_of_the_mean_size": 13.2, "mean_absolute_difference_in_changes_between_members_as_percent_of_their_mean_size": 29.0}}}]}